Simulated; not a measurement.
{"formula": "Ti2MoMn3", "space_group": "P4/mmm", "property": "magnetic moments under pressure", "method": {"name": "r²SCAN, from cells of slightly less and more volume with the shape and atoms relaxed, at 0 K", "program": "dft", "known_error": "In our tests of r²SCAN on three strongly magnetic metals, the net moment's fall with pressure was within 12% of the measured one in two of them, but three times too small in YFe₂, and in 29 crystals whose d ln m/d ln V was 1 or more, another meta-GGA found no magnetic order in half, and typically differed by a factor of two in the rest."}, "notes": ["The remaining notes are on the crystal's structure and ground state.", "r²SCAN can give a metal moments that are too large, or that the real one lacks, and can choose the wrong order."], "values": {"log_moment_slope_with_log_volume": 6.73, "hydrostatic_bulk_modulus_GPa": 192}, "structure": {"cell": {"a": 2.97, "c": 8.939}, "sites": [["Ti", "2g", 0, 0, 0.3333], ["Mo", "1a", 0, 0, 0], ["Mn", "1d", 0.5, 0.5, 0.5], ["Mn", "2h", 0.5, 0.5, 0.1618]], "relaxed_in": "r²SCAN", "starting_structure": "a calculated one from the Alexandria database"}, "ground_state": {"method": "r²SCAN", "program": "dft", "energy_above_hull_meV_per_atom": 93, "magnetic_order": "ferromagnetic"}, "notes_on_the_results": {"notes": ["With 2% less and more volume (steps of 0.02 in ln V), and the shape and atoms relaxed, in the same magnetic order, the pressure changes by +4.13 and −3.56 GPa, which is a bulk modulus of 192 GPa. Each 1% of volume changes a by 0.31% and c by 0.38%.", "The integral of the spin density's size, which is 0.59 μB per atom, changes by −11.56% when squeezed and by +15.37% when stretched, so d ln m/d ln V is 6.73. The net moment changes by −0.042 and +0.073 μB per formula unit."]}, "run_times": {"this_property": ["r²SCAN relaxation in a fixed cell, 5 runs (6 atoms, 1,152 k-points, spin-polarised): from 18 s to 26 s (both of those: 3 steps) on 16 vCPUs (Intel Xeon), summing to 1.8 min."]}}